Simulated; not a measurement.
{"formula": "TiPd5Pt6", "space_group": "Immm", "property": "Bader charges", "method": {"name": "r²SCAN, with Bader's analysis of the density", "program": "our DFT code", "known_error": "In our tests on over 100 crystals, our DFT code's and VASP's mean charges of an element differed by 0.01 e in the median, and by about 0.3 e at most, in perchlorates, where our DFT code's match a calculation with all the electrons."}, "notes": ["Sites are numbered by element in the order of the structure's list, and are given only where an element's atoms differ by 0.05 e or more.", "A Bader charge is not an oxidation state: in a salt it's usually smaller, and in an alloy it also counts how the atoms share the space.", "Our own script averages the atoms' charges, and gives any maximum of the density on a bond between two like atoms of a non-metal or metalloid to those atoms.", "Electrons between the atoms, as in an electride, count as an atom's unless the density has a maximum there.", "The values leave out spin–orbit coupling."], "values": {"mean_charges_e": {"Ti": 1.7, "Pd": 0.04, "Pt": -0.32}, "charges_of_unlike_sites_e": {"Pd1": 0.1, "Pd2": 0.1, "Pd3": -0.05, "Pt1": -0.38, "Pt2": -0.29}, "mean_basin_volumes_Å3": {"Ti": 8.7, "Pd": 14.2, "Pt": 16.7}}, "structure": {"cell": {"a": 3.889, "b": 7.902, "c": 11.737}, "sites": [["Ti", "2a", 0, 0, 0], ["Pd", "2d", 0.5, 0, 0.5], ["Pd", "4i", 0, 0, 0.3359], ["Pd", "4j", 0.5, 0, 0.1651], ["Pt", "4h", 0, 0.2591, 0.5], ["Pt", "8l", 0, 0.2457, 0.165]], "relaxed_in": "r²SCAN", "starting_structure": "a calculated one from the Alexandria database"}, "ground_state": {"method": "r²SCAN", "program": "our DFT code", "energy_above_hull_meV_per_atom": 4, "magnetic_order": "none"}, "run_times": {"this_property": ["Our DFT code, r²SCAN single point with Bader charges (12 atoms, 540 k-points): 15 s on 16 vCPUs (AMD EPYC)."]}}